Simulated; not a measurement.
{"formula": "Hf6CuAl2", "space_group": "P-62m", "property": "orbital make-up of the electronic states", "method": {"name": "r²SCAN, with Löwdin's projections of the states", "program": "our DFT code", "known_error": "In our tests on 61 crystals, our DFT code and VASP agreed within 0.05 eV on a centre and 1 point on a share nine times in ten, but another choice of orbitals often changes a share by 10 to 60% of itself, and typically moves a centre by 0.1 eV, or by 0.3 for an early metal's d and 0.7 for a metal's p."}, "notes": ["Our DFT code projects the states on free atoms' orbitals, made orthogonal by Löwdin's method, and our own script averages over energy, so counts and shares are approximate.", "A shell's centre is the mean energy of the middle 80% of its filled states, over all its element's atoms, and its marks are the means around their 10% and 90% points. Its count includes its share of the bonds, so a formally empty shell has one too.", "Energies are from the Fermi level, and states are counted down to −12 eV, or −17 for Hf 5d and Al 3p. A shell may have gaps between its marks, so its centre is a mean and needn't be a level. Weight in a distant band can pull a mark far out, and the centre too.", "Densities of states are of both spins, and are converged to about 5%, except beside narrow peaks and in dips. Those at the Fermi level are averaged over about 0.1 eV, so beside a steep edge they take in its tail.", "The rest of the states lies in shells that aren't named, such as most elements' outer s, or in no orbital, as between the atoms. Most metals' empty p shells aren't projected on, so their neighbours' counts and shares take in part of that weight.", "These states are calculated without spin–orbit coupling, which would split Hf 5d."], "structure": {"cell": {"a": 7.821, "c": 3.344}, "sites": [["Hf", "3f", 0.3978, 0, 0], ["Hf", "3g", 0.7388, 0, 0.5], ["Cu", "1a", 0, 0, 0], ["Al", "2d", "1/3", "2/3", 0.5]], "relaxed_in": "r²SCAN", "starting_structure": "a calculated one from the Open Quantum Materials Database"}, "values": {"filled_shells": {"Hf 5d": {"electrons_per_atom": 3.1, "centre_eV": -1.62, "lower_mark_eV": -4.4, "upper_mark_eV": -0.3}, "Cu 3d": {"electrons_per_atom": 9.5, "centre_eV": -4.11, "lower_mark_eV": -4.4, "upper_mark_eV": -3.3}, "Al 3p": {"electrons_per_atom": 2.4, "centre_eV": -2.32, "lower_mark_eV": -5.2, "upper_mark_eV": -0.6}}, "states_at_the_fermi_level_per_eV_per_atom": 0.72, "mean_states_per_eV_per_atom_in_ranges_from_the_fermi_level": {"−1.5 to 0 eV": 1.04, "−0.3 to 0 eV": 0.97, "0 to 0.3 eV": 0.72, "0 to 1.5 eV": 0.7}, "shares_at_the_fermi_level_percent": {"Hf 5d": 80, "Al 3p": 7, "Cu 3d": 2, "the rest": 12}, "states_at_the_fermi_level_per_eV_per_atom_of_its_element": {"Hf 5d": 0.86, "Cu 3d": 0.11, "Al 3p": 0.22}}, "ground_state": {"method": "r²SCAN", "program": "our DFT code", "energy_above_hull_meV_per_atom": 13, "magnetic_order": "none"}, "notes_on_the_results": {"notes": ["Within 1.5 eV of the Fermi level the density of states, per eV and atom and averaged over about 0.1 eV, is highest (1.46) at −0.75 eV. It stays above half of that from −1.03 to −0.03 eV. Within 1.5 eV of the Fermi level it is lowest (0.50) at +0.60 eV."]}, "run_times": {"this_property": ["Our DFT code, r²SCAN single point with density of states (9 atoms, 396 k-points, 2,000-point k-mesh for the density of states): 45 s on 16 vCPUs (Intel Xeon)."]}}